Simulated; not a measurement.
{"formula": "CuAuZn3", "space_group": "P2_1/m", "property": "electric field gradients and quadrupole couplings", "method": {"name": "r²SCAN", "program": "dft", "known_error": "These runs use's own PAW data, which differ from the ground state's."}, "notes": ["The gradients are for atoms at rest. Vzz is the tensor's principal value of largest size. A coupling is the size of eQVzz/h, for the isotope's tabulated quadrupole moment Q (Stone, IAEA, INDC(NDS)-0833, 2021). A site's number counts its element's sites in the structure's order.", "Spin–orbit coupling is left out, which can move the gradients at and beside Au. In our tests it moved some heavy elements' by next to nothing, and Bi's in Bi₂Se₃ by over half."], "caution": "Some of these results are doubtful; see the notes after them.", "structure": {"cell": {"a": 4.172, "b": 5.337, "c": 6.789, "beta": 106.65}, "sites": [["Cu", "2e", 0.2042, 0.25, 0.4052], ["Au", "2e", 0.1161, 0.25, 0.0101], ["Zn", "2e", 0.798, 0.25, 0.6135], ["Zn", "4f", 0.3622, 0.5054, 0.7513]], "relaxed_in": "r²SCAN", "starting_structure": "a calculated one from the Alexandria database"}, "values": {"sites": {"Cu": {"Vzz_1e21_V_per_m2": 2.14, "asymmetry": 0.71, "isotope": "63Cu", "quadrupole_coupling_size_MHz": 11.4, "highest_NQR_line_MHz": 6.15}, "Au": {"Vzz_1e21_V_per_m2": 13.8, "asymmetry": 0.55, "Vzz_axis": "along a", "isotope": "197Au", "quadrupole_coupling_size_MHz": 182, "highest_NQR_line_MHz": 95.6}, "Zn1": {"Vzz_1e21_V_per_m2": 3.06, "asymmetry": 0.62, "isotope": "67Zn", "quadrupole_coupling_size_MHz": 9.04, "highest_NQR_line_MHz": 2.55}, "Zn2": {"Vzz_1e21_V_per_m2": -2.76, "asymmetry": 0.28, "isotope": "67Zn", "quadrupole_coupling_size_MHz": 8.15, "highest_NQR_line_MHz": 2.41}}}, "ground_state": {"method": "r²SCAN", "program": "dft", "energy_above_hull_meV_per_atom": 58, "magnetic_order": "none"}, "notes_on_the_results": {"notes": ["By Löwdin's projections in the DFT code, Au's d orbitals hold 9.77 electrons, and dxy + dx²−y² − (dxz + dyz)/2 − dz² is −0.02, with z along the axis of Vzz. These counts move charge from anions to cations, so they compare only between sites with like neighbours, and to about 0.03 electron. A positive imbalance makes Vzz more positive, but uneven p orbitals, which aren't counted, often outweigh it.", "The gradient at Au is less sure than the known error says. Those of linear gold(I) were 11 to 38% too small, and those of square-planar gold(III) up to 1.9 mm/s off, most of all where the measured one is near zero.", "At Cu, Zn1 and Zn2, a coarser mesh of k-points may change the gradient by up to a quarter, or by 0.04 × 10²¹ V/m² where it is small."]}, "run_times": {"this_property": ["r²SCAN single point with electric field gradients (10 atoms, 2,772 k-points): 56 s on 16 vCPUs (Intel Xeon).", "r²SCAN single point with electric field gradients on a coarser k-mesh as a check (10 atoms, 1,232 k-points): 54 s on 4 vCPUs (Intel Xeon).", "r²SCAN single point (10 atoms, 600 k-points): 30 s on 16 vCPUs (Intel Xeon).", "Together these used 27 vCPU-minutes."]}}